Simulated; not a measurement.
{"formula": "CoNi8Cu2", "space_group": "C2/m", "property": "orbital make-up of the electronic states", "method": {"name": "r²SCAN, with Löwdin's projections of the states", "program": "our DFT code", "known_error": "In our tests on 61 crystals, our DFT code and VASP agreed within 0.05 eV on a centre and 1 point on a share nine times in ten, but another choice of orbitals often changes a share by 10 to 60% of itself, and typically moves a centre by 0.1 eV, or by 0.3 for an early metal's d and 0.7 for a metal's p."}, "notes": ["Our DFT code projects the states on free atoms' orbitals, made orthogonal by Löwdin's method, and our own script averages over energy, so counts and shares are approximate.", "A shell's centre is the mean energy of the middle 80% of its filled states, over all its element's atoms, and its marks are the means around their 10% and 90% points. Its count includes its share of the bonds, so a formally empty shell has one too.", "Energies are from the Fermi level, and states are counted down to −12 eV. A shell may have gaps between its marks, so its centre is a mean and needn't be a level. Weight in a distant band can pull a mark far out, and the centre too.", "Densities of states are of both spins, and are converged to about 5%, except beside narrow peaks and in dips. Those at the Fermi level are averaged over about 0.1 eV, so beside a steep edge they take in its tail.", "The rest of the states lies in shells that aren't named, such as most elements' outer s, or in no orbital, as between the atoms. Most metals' empty p shells aren't projected on, so their neighbours' counts and shares take in part of that weight.", "The remaining notes are on the crystal's structure and ground state.", "r²SCAN puts the magnetic metals Cr, Fe and Co too low in energy beside many of their compounds, so one that has been made can seem unstable, most of all where that element is among its competing phases.", "r²SCAN can give a metal moments that are too large, or that the real one lacks, and can choose the wrong order."], "values": {"filled_shells": {"Co 3d": {"electrons_per_atom": 7.7, "centre_eV": -3.11, "lower_mark_eV": -5.0, "upper_mark_eV": -0.9}, "Ni 3d": {"electrons_per_atom": 8.8, "centre_eV": -2.25, "lower_mark_eV": -4.3, "upper_mark_eV": -0.8}, "Cu 3d": {"electrons_per_atom": 9.7, "centre_eV": -3.09, "lower_mark_eV": -4.6, "upper_mark_eV": -1.4}}, "states_at_the_fermi_level_per_eV_per_atom": 0.88, "mean_states_per_eV_per_atom_in_ranges_from_the_fermi_level": {"−1.5 to 0 eV": 1.7, "−0.3 to 0 eV": 0.93, "0 to 0.3 eV": 1.06, "0 to 1.5 eV": 0.65}, "shares_at_the_fermi_level_percent": {"Ni 3d": 74, "Co 3d": 11, "Cu 3d": 5, "the rest": 11}, "states_at_the_fermi_level_per_eV_per_atom_of_its_element": {"Co 3d": 1.03, "Ni 3d": 0.9, "Cu 3d": 0.22}}, "structure": {"cell": {"a": 12.585, "b": 3.516, "c": 5.5, "beta": 104.9}, "sites": [["Co", "2a", 0, 0, 0], ["Ni", "4i", 0.0884, 0, 0.4494], ["Ni", "4i", 0.1808, 0, 0.9092], ["Ni", "4i", 0.3657, 0, 0.8252], ["Ni", "4i", 0.4565, 0, 0.2726], ["Cu", "4i", 0.2738, 0, 0.3647]], "relaxed_in": "r²SCAN", "starting_structure": "a calculated one from the Alexandria database"}, "ground_state": {"method": "r²SCAN", "program": "our DFT code", "energy_above_hull_meV_per_atom": 34, "magnetic_order": "ferromagnetic"}, "notes_on_the_results": {"notes": ["Within 1.5 eV of the Fermi level the density of states, per eV and atom and averaged over about 0.1 eV, is highest (3.09) at −1.10 eV. Within 1.5 eV of the Fermi level it is lowest (0.29) at the upper end of that range."]}, "run_times": {"this_property": ["Our DFT code, r²SCAN single point with density of states (11 atoms, 847 k-points, 4,693-point k-mesh for the density of states, spin-polarised): 8.9 min on 16 vCPUs (Intel Xeon)."]}}